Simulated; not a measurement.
{"formula": "Ag2HfF6", "space_group": "P-62m", "property": "large polarons", "method": {"name": "r²SCAN, by Fröhlich's model and Feynman's solution of it, from the band masses, the Born charges and the vibrations at Γ", "program": "dft", "known_error": "In our tests on six simple semiconductors and halides, the electrons' coupling lay within 20% of the value that follows from measurements in five (listed by Devreese, arXiv:cond-mat/0004497) and was half of it in CuCl (whose measured phonon we took from memory), and holes, edges of d or f bands and compounds of Pb, Bi or Po weren't tested."}, "notes": ["Spin–orbit coupling is left out. Where an edge is made of the levels of Hf, other than s levels, it can change that carrier's mass severalfold, and the other values change with the mass.", "Masses are in electron masses, at the polar phonons' energy from each band edge, and α is the Fröhlich coupling. The model leaves out short-range forces, which can trap a carrier whatever its α.", "Here k is in the reciprocal vectors of the cell that is given.", "The remaining notes are on the crystal's structure and ground state.", "r²SCAN puts Cu's and Ag's filled d levels too high, so such a compound's gap is typically 1 to 2 eV too narrow, and can close.", "With spin–orbit coupling a gap in r²SCAN is usually too narrow, so it needn't be nearer the real one than the gap without."], "caution": "The crystal's structure or ground state is in some doubt; see the notes after the results.", "values": {"electron_frohlich_coupling": 3.06, "electron_polaron_binding_meV": 136, "electron_polaron_mass_m_e": 1.0, "hole_frohlich_coupling": null, "hole_polaron_binding_meV": null, "hole_polaron_mass_m_e": null, "mean_longitudinal_polar_phonon_meV": 42}, "structure": {"cell": {"a": 6.143, "c": 3.411}, "sites": [["Ag", "2c", "1/3", "2/3", 0], ["Hf", "1b", 0, 0, 0.5], ["F", "3f", 0.2279, 0, 0], ["F", "3g", 0.664, 0, 0.5]], "relaxed_in": "r²SCAN", "starting_structure": "a calculated one, made by putting other elements into a structure from the Materials Project or the Crystallography Open Database and relaxing it with the learned potential PET-OMat"}, "ground_state": {"method": "r²SCAN", "program": "dft", "energy_above_hull_meV_per_atom": 15, "magnetic_order": "none"}, "notes_on_the_results": {"notes": ["ε∞ is 2.99 and ε₀ is 9.40, and 1/ε∞ − 1/ε₀, as a mean over directions, is 0.224. The longitudinal polar modes that screen most lie between 19 and 59 meV. One mean stands for them only roughly.", "Electrons, at Γ: the conductivity mass is 0.55, and α uses ⟨√m⟩² = 0.55. Summed over the polar modes, α is 3.06, and with a mean phonon of 42 meV the length √(ħ/2mω) is 12.8 Å. The polaron is bound by 136 meV, and its mass is 1.0.", "Holes, at A: the conductivity mass is 5.3, and α uses ⟨√m⟩² = 6.2, over 2 bands. Summed over the polar modes, α is 10.53, and with a mean phonon of 42 meV the length √(ħ/2mω) is 3.8 Å. The polaron is bound by 616 meV, and its mass is 2400. With the band's anisotropy, the coupling is taken to add to the polaron's mass as α = 13.32 would in a round band. The bands' mixing, which is left out, would make the polaron heavier. By direction and band, the masses run from about 2.8 to 33 or more, so one mass stands for them only roughly. The polaron's binding and mass are unsure, since so strongly coupled a carrier may well trap itself and hop, which a large polaron's model doesn't describe. None of these numbers for the holes counts as a value, since in r²SCAN another valley at a point near k = (0.33, 0.33, 0.19), or a flat stretch of the band, lies within 0.05 eV of their edge, and the model leaves that out.", "The remaining notes are on the crystal's structure and ground state.", "The crystal lies 15 meV per atom above another structure of this formula, one built by analogy with a form of K₂HfF₆, in space group C2/c."]}, "run_times": {"this_property": ["r²SCAN DFPT Γ-point phonons, permittivity and Born charges with their ground state (9 atoms, 112 k-points, further k-points of its own for the field's response): 44 s on 4 vCPUs (AMD EPYC).", "r²SCAN single point with band energies, 3 runs (9 atoms, 112 k-points): from 6 s (bands at 12 k-points) to 11 s (bands at 42 k-points) on 4 vCPUs (AMD EPYC), summing to 28 s.", "Together these used 4.8 vCPU-minutes."]}}